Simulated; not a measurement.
{"formula": "Pt2AuSi4", "space_group": "R-3m", "property": "optical response and colour of a metal", "method": {"name": "r²SCAN", "program": "dft", "known_error": "In our tests on 21 metals, its reflectance near 633 nm missed the measured one by 4 percentage points in the median, but by 19 to 28 in copper, TiN and AuAl₂, and in an earlier test by 38 in VN."}, "notes": ["The spectrum is that of independent particles, without local fields or spin–orbit coupling. The free electrons' damping isn't calculated, but taken as 0.1 eV. The transitions between bands are smeared by 0.1 eV, and their lifetimes, which would smooth peaks and dips, are left out.", "A reflectance is a flat surface's at normal incidence, and the colour is that of its mirror reflection in daylight. They and ε are means over polarisations. The film is free-standing and has that mean ε, and the sunlight is AM1.5G. The sphere is far smaller than the wavelength, and a value for a range is a mean over photon energy. The dip is the lowest clear local minimum from 390 to 750 nm, and its place is only rough.", "The lowest plasmon is taken as the first energy at which ε₁ rises through zero with an ε₂ under 2, or under 5 if that zero is sharp. The strongest peak of energy loss can lie far higher. Over 8 eV ε₁ often grazes zero, so the plasmon can be many eV wide, and another zero could have counted. Its energy hasn't been tested against measurement."], "structure": {"cell": {"a": 3.946, "c": 25.863}, "sites": [["Pt", "6c", 0, 0, 0.1038], ["Au", "3a", 0, 0, 0], ["Si", "6c", 0, 0, 0.1977], ["Si", "6c", 0, 0, 0.3929]], "relaxed_in": "r²SCAN", "starting_structure": "a calculated one from the Alexandria database"}, "values": {"unscreened_plasma_energy_of_free_electrons_eV": 5.43, "least_unscreened_plasma_energy_over_polarisations_eV": 3.63, "polarisation_of_plasmon_and_onset": "across c", "lowest_plasmon_eV": 18.72, "interband_onset_eV": null, "reflectance_percent": {"450 nm": 47, "550 nm": 52, "633 nm": 55, "650 nm": 56}, "permittivity_at_633_nm": {"ε1": -3.1, "ε2": 18}, "dip_in_reflectance": {"wavelength_nm": 400, "reflectance_percent": 40}, "interband_ε2": {"0.5 eV": 38, "0.75 eV": 32, "1 eV": 28, "1.25 eV": 21, "1.5 eV": 21, "2 eV": 17, "3 eV": 9.4, "5 eV": 8.6}, "plasmonic_quality_−ε1/ε2_at_633_nm": 0.17, "colour_CIELAB": {"L*": 78, "a*": -1, "b*": 6, "C*": 6}, "sunlight_absorbed_by_an_opaque_piece_percent": 41, "daylight_through_a_10_nm_film_percent": 29, "width_of_hyperbolic_range_eV": 0.0, "absorption_of_a_small_sphere_in_water_um2_per_um3": {"400 to 700 nm": 19, "700 to 1350 nm": 5.6}, "mean_interband_ε2_from_800_to_2500_nm": 27}, "ground_state": {"method": "r²SCAN", "program": "dft", "energy_above_hull_meV_per_atom": 51, "magnetic_order": "none"}, "notes_on_the_results": {"notes": ["The free electrons' plasma energy is 5.43 eV (6.1 across c and 3.6 along c). The plasmon is given for light polarised across c, where the crystal conducts best. That polarisation's ε₁ first rises through zero at 3.10 eV, but with an ε₂ of 8.4 that is too damped to count as a plasmon. The lowest zero that is sharp, or has little loss, is the plasmon at 18.72 eV.", "Up to 8 eV, the mean ε₂ of the transitions between bands has a local peak of 13 at 4.0 eV. For light polarised across c, the ε₂ of the transitions between bands is already over 1 at 0.3 eV, the lowest energy that is looked at, so no onset is given. A clear window, in which it stays under 1 just above the plasmon, is looked for only where the plasmon lies under 5 eV.", "At 633 nm, by axis, ε is −5.5 + 19i across c and 1.6 + 15i along c. Depending on the polarisation, it reflects 59% across c and 47% along c, a contrast of 12 points.", "The absorption of a small sphere of it in water has no strong, clear peak between 0.5 and 5 eV, but rises to 58 μm² per μm³ by 5 eV. The sphere's plasmon needs ε₁ near −3.5 and a small ε₂.", "From 0.65 eV to 3.10 eV, ε₁ is negative for one polarisation and positive for another, and that is the widest of several such stretches. But to count as hyperbolic it has to be larger in size than ε₂ in both, and no such range is 0.05 eV wide. Within that stretch it comes nearest at 2.56 eV, where ε is −6.0 + 12i across c and 6.3 + 12i along c."]}, "run_times": {"this_property": ["r²SCAN single point with independent-particle optics (7 atoms, 578 k-points, 289-point k-mesh for the optics, 83 bands, k·p interpolation between the k-points): 38 s on 4 vCPUs (AMD EPYC)."]}}